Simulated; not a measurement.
{"formula": "PtAlIrO6", "space_group": "P-31c", "property": "Bader charges", "method": {"name": "r²SCAN, with Bader's analysis of the density", "program": "our DFT code", "known_error": "In our tests on over 100 crystals, our DFT code's and VASP's mean charges of an element differed by 0.01 e in the median, and by about 0.3 e at most, in perchlorates, where our DFT code's match a calculation with all the electrons."}, "notes": ["A Bader charge is not an oxidation state: in a salt it's usually smaller, and in an alloy it also counts how the atoms share the space.", "Our own script averages the atoms' charges, and gives any maximum of the density on a bond between two like atoms of a non-metal or metalloid to those atoms.", "Electrons between the atoms, as in an electride, count as an atom's unless the density has a maximum there.", "The values leave out spin–orbit coupling.", "The remaining notes are on the crystal's structure and ground state.", "Without a U, r²SCAN can turn an insulating oxide or halide with moments into a metal.", "The magnetic orders were compared without spin–orbit coupling, which is strong on Ir, and can change which is lowest.", "r²SCAN can give a metal moments that are too large, or that the real one lacks, and can choose the wrong order."], "caution": "The crystal's structure or ground state is in some doubt; see the notes after the results.", "values": {"mean_charges_e": {"Pt": 1.74, "Al": 2.59, "Ir": 2.01, "O": -1.06}, "mean_basin_volumes_Å3": {"Pt": 12.5, "Al": 3.1, "Ir": 11.2, "O": 10.4}}, "structure": {"cell": {"a": 4.941, "c": 8.453}, "sites": [["Pt", "2b", 0, 0, 0], ["Al", "2c", "1/3", "2/3", 0.25], ["Ir", "2d", "2/3", "1/3", 0.25], ["O", "12i", 0.0119, 0.3519, 0.1283]], "relaxed_in": "r²SCAN", "starting_structure": "a calculated one from the Alexandria database"}, "ground_state": {"method": "r²SCAN", "program": "our DFT code", "energy_above_hull_meV_per_atom": 84, "magnetic_order": "ferromagnetic"}, "notes_on_the_results": {"notes": ["The remaining notes are on the crystal's structure and ground state.", "The Ir ions lie on a symmetry axis and, by a rough count from the net moment, may have their d level partly filled. Uniform strains that split it led to no clearly lower state, but no run started from a Jahn–Teller distortion that alternates from ion to ion. So r²SCAN could have missed a gap that needs such a distortion, or an order of the orbitals or charges.", "Spin–orbit coupling takes the ground state's density of states at the Fermi level from 0.33 to 0.26 per eV per atom."]}, "run_times": {"this_property": ["Our DFT code, r²SCAN single point with Bader charges (18 atoms, 600 k-points, spin-polarised): 28 s on 16 vCPUs (AMD EPYC)."]}}